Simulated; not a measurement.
{"formula": "K3Sm2DyS6", "space_group": "C2/m", "property": "effective masses", "method": {"name": "r²SCAN+rVV10 without spin–orbit coupling or phonons, as the bare bands' conductivity masses, averaged over each edge's carriers at 300 K", "program": "Our DFT code and BoltzTraP2 26.3.1", "known_error": "We have no test with 4f electrons in the core, and in our tests against HSE06 with spin–orbit coupling, r²SCAN's mean masses were 8% off for the electrons of 12 semiconductors and 13% off for the holes of nine, which were mostly too light."}, "notes": ["A carrier's mass is the harmonic mean over directions.", "The distance to the next band is the least at one k-point, among the states within 0.1 eV of the edge.", "Real 4f levels, which are left out, can lie within the gap, and then take the place of a band edge.", "Spin–orbit coupling splits a degenerate valence top, and can make the holes' density-of-states mass lighter.", "Coordinates of k are in the reciprocal axes of the conventional cell.", "The remaining notes are on the crystal's structure and ground state.", "Sm and Dy are calculated as trivalent, with their 4f electrons held in the core, so those moments and levels are left out. Their PAW files are pslibrary's, regenerated with an added f projector that was set by agreement with VASP.", "Sm's empty 4f level may really lie below the conduction band, and narrow the gap.", "The gap in r²SCAN+rVV10 is usually too narrow, unless a real 4f level lies inside it."], "structure": {"cell": {"a": 7.065, "b": 12.237, "c": 7.647, "beta": 107.94}, "sites": [["K", "2a", 0, 0, 0], ["K", "4g", 0, 0.3326, 0], ["Sm", "4h", 0, 0.1666, 0.5], ["Dy", "2d", 0, 0.5, 0.5], ["S", "4i", 0.2411, 0, 0.707], ["S", "8j", 0.2329, 0.336, 0.7069]], "relaxed_in": "r²SCAN+rVV10", "starting_structure": "a calculated one from the Alexandria database"}, "values": {"electron_mass_mₑ": 0.55, "electron_masses_by_direction_mₑ": {"along b": 0.5, "along a": 0.5, "normal to the ab plane": 0.72}, "electron_density_of_states_mass_mₑ": 1.4, "effective_density_of_conduction_states_at_300_K_per_cm3": 4.1e+19, "conduction_bottom_at": "zone-boundary point k = (0, 1, 0)", "distance_to_the_next_conduction_band_eV": 0.46, "hole_mass_mₑ": 0.91, "hole_masses_by_direction_mₑ": {"along b": 0.66, "along a": 0.66, "normal to the ab plane": 3.5}, "hole_density_of_states_mass_mₑ": 1.7, "effective_density_of_valence_states_at_300_K_per_cm3": 5.4e+19, "valence_top_at": "Γ", "distance_to_the_next_valence_band_eV": 0.0}, "ground_state": {"method": "r²SCAN+rVV10", "program": "our DFT code", "energy_above_hull_meV_per_atom": 1, "magnetic_order_without_4f_moments": "none"}, "notes_on_the_results": {"notes": ["Two bands meet at the valence top, to within 5 meV."]}, "run_times": {"this_property": ["Our DFT code, r²SCAN+rVV10 single point with band energies, 6 runs (12 atoms, 32 k-points): from 13 s (bands at 255 k-points) to 24 s (bands at 293 k-points) on 16 vCPUs (Intel Xeon), summing to 97 s.", "BoltzTraP2, band interpolation and Boltzmann transport (12 atoms, 6 bands, 722 irreducible k-points): 27 s on 4 vCPUs (AMD EPYC).", "Together these used 28 vCPU-minutes."]}}